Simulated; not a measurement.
{"formula": "SrCaN2", "space_group": "C2/m", "property": "infrared spectrum", "method": {"name": "r²SCAN, from the harmonic vibrations at Γ and the Born charges, with those charges from Berry phases, and with the electronic permittivity in HSE06", "program": "dft", "known_error": "In our tests of r²SCAN on 200 measured infrared and Raman lines of 41 crystals, half of the frequencies were within 1.6% and nine in ten within 7%, soft ones worst, but no intensity was compared with a measurement; none of those tests was on a magnet."}, "notes": ["In our tests HSE06's electronic permittivity was 5% below the measured one in MnO, and 7 to 25% below PBEsol+U's in four oxides.", "By symmetry, the optical modes are 8Ag + 4Bg, seen in Raman spectra alone; and 3Au + 6Bu, seen in infrared spectra alone.", "Only a few kinds of bond are examined in naming a mode's motion, so it may also stretch others.", "The magnetic order has less symmetry than the atoms, and the modes are averaged over its domains, so any splitting that it causes is left out.", "The lines are at their harmonic, transverse frequencies. Stability away from Γ wasn't calculated. Intensities are areas, averaged over directions and for a mole of the formula as it's written. A relative one has the largest as 100, and is null where symmetry forbids the line. Brackets give the direction of the field that is absorbed. Only the main shares of the kinetic energy are given.", "The remaining notes are on the crystal's structure and ground state.", "r²SCAN can choose the wrong magnetic order, or give one to a crystal that really has none."], "caution": "Some of these results are doubtful; see the notes after them.", "values": {"infrared_active_lines": 9, "strongest_line_cm-1": 315, "its_intensity_km_per_mol": 873, "total_intensity_km_per_mol": 2579, "highest_polar_longitudinal_frequency_cm-1": 480, "lines": [{"frequency_cm-1": 115, "symmetry": "Bg", "relative_intensity": null, "raman_active": true, "kinetic_energy": "Sr 99%"}, {"frequency_cm-1": 123, "symmetry": "Ag", "relative_intensity": null, "raman_active": true, "kinetic_energy": "Sr 88%"}, {"frequency_cm-1": 133, "symmetry": "Au (∥ b)", "relative_intensity": 0, "raman_active": false, "kinetic_energy": "Ca 59%, Sr 34%"}, {"frequency_cm-1": 139, "symmetry": "Ag", "relative_intensity": null, "raman_active": true, "kinetic_energy": "Sr 64%, Ca 31%"}, {"frequency_cm-1": 145, "symmetry": "Bu (⊥ b)", "relative_intensity": 3, "raman_active": false, "kinetic_energy": "Ca 43%, Sr 41%, N 16%"}, {"frequency_cm-1": 184, "symmetry": "Bg", "relative_intensity": null, "raman_active": true, "kinetic_energy": "Ca 87%"}, {"frequency_cm-1": 194, "symmetry": "Au (∥ b)", "relative_intensity": 16, "raman_active": false, "kinetic_energy": "N 90%", "motion": "shifts N₂ groups"}, {"frequency_cm-1": 211, "symmetry": "Ag", "relative_intensity": null, "raman_active": true, "kinetic_energy": "Ca 48%, Sr 43%"}, {"frequency_cm-1": 216, "symmetry": "Bu (⊥ b)", "relative_intensity": 18, "raman_active": false, "kinetic_energy": "N 88%", "motion": "shifts N₂ groups"}, {"frequency_cm-1": 227, "symmetry": "Bu (⊥ b)", "relative_intensity": 5, "raman_active": false, "kinetic_energy": "Ca 49%, Sr 33%, N 18%"}, {"frequency_cm-1": 281, "symmetry": "Ag", "relative_intensity": null, "raman_active": true, "kinetic_energy": "N 61%, Ca 39%"}, {"frequency_cm-1": 310, "symmetry": "Bg", "relative_intensity": null, "raman_active": true, "kinetic_energy": "N 99%", "motion": "turns N₂ groups"}, {"frequency_cm-1": 313, "symmetry": "Bu (⊥ b)", "relative_intensity": 27, "raman_active": false, "kinetic_energy": "N 86%", "motion": "shifts N₂ groups"}, {"frequency_cm-1": 314, "symmetry": "Ag", "relative_intensity": null, "raman_active": true, "kinetic_energy": "N 92%"}, {"frequency_cm-1": 315, "symmetry": "Au (∥ b)", "relative_intensity": 100, "raman_active": false, "kinetic_energy": "N 85%"}, {"frequency_cm-1": 318, "symmetry": "Bg", "relative_intensity": null, "raman_active": true, "kinetic_energy": "N 88%"}, {"frequency_cm-1": 321, "symmetry": "Ag", "relative_intensity": null, "raman_active": true, "kinetic_energy": "Ca 64%, N 32%"}, {"frequency_cm-1": 336, "symmetry": "Bu (⊥ b)", "relative_intensity": 99, "raman_active": false, "kinetic_energy": "N 64%, Ca 35%"}, {"frequency_cm-1": 426, "symmetry": "Bu (⊥ b)", "relative_intensity": 26, "raman_active": false, "kinetic_energy": "N 92%"}, {"frequency_cm-1": 453, "symmetry": "Ag", "relative_intensity": null, "raman_active": true, "kinetic_energy": "N 99%"}, {"frequency_cm-1": 1498, "symmetry": "Ag", "relative_intensity": null, "raman_active": true, "kinetic_energy": "N 100%", "motion": "stretches N–N"}]}, "structure": {"cell": {"a": 13.348, "b": 3.723, "c": 6.477, "beta": 99.13}, "sites": [["Sr", "4i", 0.1387, 0, 0.3964], ["Ca", "4i", 0.3334, 0, 0.1266], ["N", "4i", 0.2593, 0, 0.7623], ["N", "4i", 0.4736, 0, 0.4119]], "relaxed_in": "r²SCAN", "starting_structure": "a calculated one, made by putting other elements into a structure from the Materials Project or the Crystallography Open Database and relaxing it with the learned potential PET-OMat"}, "ground_state": {"method": "r²SCAN", "program": "dft", "energy_above_hull_meV_per_atom": 5, "magnetic_order": "antiferromagnetic"}, "notes_on_the_results": {"notes": ["The second strongest line, at 336 cm⁻¹, is 99% as strong as the strongest, so a small error could make them change places.", "The Born charges, as means over directions and each element's atoms, are 2.06 for Sr, 2.04 for Ca and −2.05 for N. A line's dipole needn't follow from the mean Born charges, since their principal values run from 1.54 to 2.34 for Sr, from 1.37 to 2.66 for Ca and from −3.31 to −0.92 for N.", "The remaining notes are on the crystal's structure and ground state.", "Where a spin is spread over several atoms, as here, the gap in r²SCAN was typically about half of HSE06's in our tests."]}, "run_times": {"this_property": ["r²SCAN finite-difference Γ-point phonons with their ground state (16 atoms, 150 k-points, spin-polarised): 10 min on 16 vCPUs (AMD EPYC).", "r²SCAN single point with Berry-phase polarisation, 25 runs (16 atoms, 150 k-points, spin-polarised): 14 to 44 s each on 16 vCPUs (AMD EPYC), summing to 14 min.", "HSE06 single point (16 atoms, 36 k-points, spin-polarised): 36 s on 16 vCPUs (AMD EPYC).", "HSE06 DFPT permittivity and Born charges with their ground state (16 atoms, 36 k-points, further k-points of its own for the field's response, spin-polarised): 6.0 min on 32 vCPUs (AMD EPYC).", "Together these used 9.9 vCPU-hours."]}}